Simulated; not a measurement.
{"formula": "Ca2GaMoO6", "space_group": "P2_1/c", "property": "band gap and magnetic moments under pressure", "method": {"name": "r²SCAN+U (U = 2.7 eV on Mo), from cells of slightly less and more volume with the shape and atoms relaxed, at 0 K", "program": "dft", "known_error": "In our tests of r²SCAN on nine mostly stiff crystals without moments, the gap's dE/d ln V was on average 1.0 eV from the measured one and its dE/dP 7 meV per GPa, though a soft crystal's error per GPa can be many times that, and those tests say nothing of a magnet's slopes."}, "notes": ["The remaining notes are on the crystal's structure and ground state.", "The gap in r²SCAN+U may be too narrow, but a U on Mo or W can also open a gap in a crystal that is really a metal.", "r²SCAN+U can choose the wrong magnetic order, or give one to a crystal that really has none.", "A U can give moments to a compound with one d electron that really has none, as it does the metal SrVO₃, and VO₂, whose ions really pair."], "caution": "Some of these results are doubtful; see the notes after them.", "values": {"gap_slope_with_pressure_meV_per_GPa": -4.9, "gap_slope_with_log_volume_eV": 0.87, "least_direct_gap_slope_with_log_volume_eV": 1.01, "log_moment_slope_with_log_volume": 0.3, "hydrostatic_bulk_modulus_GPa": 179}, "structure": {"cell": {"a": 5.38, "b": 5.474, "c": 9.424, "beta": 125.3}, "sites": [["Ca", "4e", 0.2562, 0.0472, 0.7467], ["Ga", "2a", 0, 0, 0], ["Mo", "2d", 0.5, 0, 0.5], ["O", "4e", 0.1617, 0.0236, 0.2466], ["O", "4e", 0.2493, 0.7101, 0.0469], ["O", "4e", 0.3453, 0.2156, 0.0412]], "relaxed_in": "r²SCAN+U (U = 2.7 eV on Mo)", "starting_structure": "a calculated one from the Alexandria database"}, "ground_state": {"method": "r²SCAN+U", "program": "dft", "energy_above_hull_meV_per_atom": 26, "band_gap_eV": 1.24, "magnetic_order": "ferromagnetic"}, "notes_on_the_results": {"notes": ["With 2% less and more volume (steps of 0.02 in ln V), and the shape and atoms relaxed, in the same magnetic order, the pressure changes by +3.76 and −3.42 GPa, which is a bulk modulus of 179 GPa. Each 1% of volume changes a by 0.36%, b by 0.32% and c by 0.31%, and the angles too.", "The r²SCAN+U gap changes by −16 meV when squeezed and by +19 meV when stretched, so dE/d ln V is 0.87 eV and dE/dP is −4.9 meV per GPa.", "The least direct gap changes by −19 meV when squeezed and by +21 meV when stretched, so its dE/d ln V is 1.01 eV and its dE/dP is −5.6 meV per GPa.", "The integral of the spin density's size, which is 0.12 μB per atom, changes by −0.57% when squeezed and by +0.61% when stretched, so d ln m/d ln V is 0.30. The net moment doesn't change.", "A slope of under 1 eV in the volume is within the method's error, so even its sign is unsure."]}, "run_times": {"this_property": ["r²SCAN+U relaxation in a fixed cell, 7 runs (20 atoms, 200 k-points, spin-polarised): from 29 s (1 step) to 70 s (5 steps) on 16 vCPUs (AMD EPYC), summing to 6.1 min.", "r²SCAN+U single point with band energies, 3 runs (20 atoms, 200 k-points, spin-polarised): from 27 s (bands at 72 k-points) to 31 s (bands at 70 k-points) on 16 vCPUs (AMD EPYC), summing to 87 s.", "Together these used 2.0 vCPU-hours."]}}